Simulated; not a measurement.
{"formula": "Na2Mn(NH2)4", "space_group": "P2_1/c", "property": "surface energy and band edges", "of": {"face": "(1 0 -1)", "termination": "H, with H at 0.14 Å and Mn at 0.35 Å beneath it as cut"}, "method": {"name": "r²SCAN on a slab, with HSE06 for the band edges that are marked so", "program": "dft", "known_error": "Magnets with a gap are untested, and on ten faces of other crystals ionisation energies were on average 0.8 eV too low in r²SCAN and 0.4 eV off in HSE06, and up to 1.7 and 1.1 too low."}, "notes": ["The slab was started in the crystal's magnetic order, and no other was tried at the face.", "The band edges are the crystal's own, and leave out the face's states in the gap.", "The moments are sizes, for each element's outermost atoms, however deep those lie. Each is within a sphere whose radius is about 0.4 of its atom's shortest bond, so a change in that bond at the face changes the value by that alone.", "The cut parts a slightly buckled plane of atoms, and a face that ends in the whole plane can have very different values.", "The cut breaks 5.9 Na–N (2.51 to 2.73 Å) and 2.0 Mn–N (2.15 Å) bonds per nm², besides 2.0 Na–N (2.95 Å) contacts, for the two new faces together.", "The slab's atoms weren't shaken in DFT, so any distortion that orders the orbitals at the face may have been missed. In our tests with a U on six faces whose ions have a choice of orbitals, shaking lowered two surface energies, by 12 and 23%.", "The slab is bare and stoichiometric. A learned potential (PET-OMat) chose its cut and starting positions, from which r²SCAN relaxed it, with its middle held. A reconstruction may have been missed.", "The remaining notes are on the crystal's structure and ground state.", "r²SCAN can choose the wrong magnetic order, or give one to a crystal that really has none."], "caution": "Some of these results are doubtful; see the notes after them.", "structure": {"cell": {"a": 6.129, "b": 14.361, "c": 7.05, "beta": 115.91}, "sites": [["Na", "4e", 0.2183, 0.1488, 0.3626], ["Na", "4e", 0.2499, 0.5591, 0.0367], ["Mn", "4e", 0.261, 0.1165, 0.8386], ["N", "4e", 0.0065, 0.2126, 0.6437], ["N", "4e", 0.0695, 0.513, 0.2849], ["N", "4e", 0.4604, 0.16, 0.1532], ["N", "4e", 0.5048, 0.0861, 0.7021], ["H", "4e", -0.0025, 0.7483, 0.9827], ["H", "4e", 0.0525, 0.4967, 0.6544], ["H", "4e", 0.1654, 0.7191, 0.871], ["H", "4e", 0.1902, 0.5578, 0.3918], ["H", "4e", 0.3653, 0.6695, 0.3251], ["H", "4e", 0.3606, 0.6347, 0.7368], ["H", "4e", 0.417, 0.225, 0.1847], ["H", "4e", 0.4098, 0.5271, 0.7199]], "relaxed_in": "r²SCAN", "starting_structure": "a calculated one from the Materials Project", "slab": {"atoms": 180, "thickness_A": 16.6, "surface_cell": {"a": 7.04, "b": 14.36, "gamma": 90.0}}}, "values": {"surface_energy_J_per_m2": 0.26, "ionisation_energy_eV": 3.11, "electron_affinity_eV": 1.37, "ionisation_energy_hse06_eV": 4.0, "electron_affinity_hse06_eV": 1.06, "gap_at_face_eV": 1.49, "empty_surface_states_below_conduction_bottom_eV": 0.25, "tensile_surface_stress_averaged_over_directions_N_per_m": 0.2, "outer_atoms_move_out_from_slab_middle_A": {"H": 0.22}, "moment_within_spheres_of_topmost_atoms_μB": {"Mn": 3.89}, "their_moment_within_spheres_in_the_crystal_μB": {"Mn": 3.97}}, "ground_state": {"method": "r²SCAN", "program": "dft", "energy_above_hull_meV_per_atom": 8, "magnetic_order": "antiferromagnetic"}, "notes_on_the_results": {"notes": ["Relaxing moves H atoms by up to 1.8 Å, so the values are of a face that has rearranged, and may no longer end as it was cut.", "Another cut of this face gives 0.23 J/m².", "The remaining notes are on the crystal's structure and ground state.", "Without a U, the gap in r²SCAN of a compound with moments on an open d shell can be several times too narrow."]}, "run_times": {"this_property": ["The learned potential PET-OMat, first guess at the structure, which DFT may not use (60 atoms): 17 s on 4 vCPUs (AMD EPYC).", "The learned potential PET-OMat, screening and relaxations of candidate slabs, 5 runs: from 9 s (at most 96 atoms) to 26 min (at most 200 atoms, 11 faces) on 16 vCPUs, summing to 41 min.", "r²SCAN relaxation in a fixed cell, 8 runs (spin-polarised, cell with vacuum): from 53 s (60 atoms, 9 k-points, 6 steps) to 7.9 min (180 atoms, 6 k-points, 6 steps) on 16 vCPUs, summing to 29 min.", "r²SCAN single point, 15 runs (spin-polarised): from 15 s (120 atoms, 2 k-points, cell with vacuum) to 3.1 min (180 atoms, 6 k-points, cell with vacuum) on 16 vCPUs, summing to 18 min.", "r²SCAN single point with band energies, 5 runs (spin-polarised): from 16 s (60 atoms, 12 k-points, bands at 1 k-point) to 8.7 min (180 atoms, 6 k-points, bands at 14 k-points, cell with vacuum) on 16 vCPUs, summing to 19 min.", "HSE06 single point, 5 runs (spin-polarised): from 61 s (60 atoms, 4 k-points, cell with vacuum) to 3.5 min (120 atoms, 2 k-points, cell with vacuum) on 16 vCPUs, summing to 10 min.", "Together these used 31 vCPU-hours.", "These runs were for 4 cuts of its faces together."]}}